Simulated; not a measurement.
{"formula": "Fe3PdN", "space_group": "Pm-3m", "property": "surface energy and work function", "of": {"face": "(1 1 1)", "termination": "half a plane of N, with Fe3Pd at 1.11 Å beneath it as cut"}, "method": {"name": "r²SCAN on a slab", "program": "dft", "known_error": "In our r²SCAN tests on four faces of Fe and Ni, work functions were 0.25 to 1.0 eV too low, and Fe's mean surface energy matched measurement; other magnets' are untested."}, "notes": ["The slab was started in the crystal's magnetic order, and no other was tried at the face.", "The surface stress is rough: in our test on one face of a metal, it went from 0.8 to 1.9 N/m with the mesh and the thickness.", "The moments are sizes, for each element's outermost atoms, however deep those lie. Each is within a sphere whose radius is about 0.4 of its atom's shortest bond, so a change in that bond at the face changes the value by that alone.", "The cut leaves half of one plane on each side, and a face that ends in a whole plane can have very different values.", "The cut breaks 23.4 Fe–Fe (2.72 Å), 23.4 Fe–Pd (2.72 Å) and 11.7 Fe–N (1.92 Å) bonds per nm², for the two new faces together.", "The slab is bare and stoichiometric. A learned potential (PET-OMat) chose its cut and starting positions, from which r²SCAN relaxed it. A reconstruction may have been missed, and no other thickness was tried.", "The remaining notes are on the crystal's structure and ground state.", "r²SCAN can give a metal moments that are too large, or that the real one lacks, and can choose the wrong order."], "values": {"surface_energy_J_per_m2": 1.97, "work_function_eV": 5.18, "tensile_surface_stress_averaged_over_directions_N_per_m": 1.7, "outer_atoms_move_out_from_slab_middle_A": {"N": -0.05}, "moment_within_spheres_of_topmost_atoms_μB": {"Fe": 2.84, "Pd": 0.41}, "their_moment_within_spheres_in_the_crystal_μB": {"Fe": 2.7, "Pd": 0.37}}, "structure": {"cell": {"a": 3.846}, "sites": [["Fe", "3c", 0, 0.5, 0.5], ["Pd", "1a", 0, 0, 0], ["N", "1b", 0.5, 0.5, 0.5]], "relaxed_in": "r²SCAN", "starting_structure": "a calculated one from the Materials Project", "slab": {"atoms": 50, "thickness_A": 11.1, "surface_cell": {"a": 5.44, "b": 9.42, "gamma": 90.0}}}, "ground_state": {"method": "r²SCAN", "program": "dft", "energy_above_hull_meV_per_atom": 0, "magnetic_order": "ferromagnetic"}, "notes_on_the_results": {"notes": ["Another cut of this face gives 1.98 J/m², as the mean of its two sides."]}, "run_times": {"this_property": ["The learned potential PET-OMat, first guess at the structure, which DFT may not use (5 atoms): 10 s on 4 vCPUs (Intel Xeon).", "The learned potential PET-OMat, screening and relaxations of candidate slabs, 3 runs (at most 96 atoms): from 28 s (1 face) to 1.9 min (7 faces) on 16 vCPUs, summing to 2.9 min.", "r²SCAN relaxation in a fixed cell, 6 runs (spin-polarised, cell with vacuum): from 29 s (15 atoms, 100 k-points, 5 steps) to 2.9 min (50 atoms, 28 k-points, 7 steps) on 16 vCPUs (AMD EPYC), summing to 9.6 min.", "r²SCAN single point, 9 runs (spin-polarised): from 27 s (15 atoms, 225 k-points, cell with vacuum) to 2.6 min (40 atoms, 80 k-points, cell with vacuum) on 16 vCPUs (AMD EPYC), summing to 11 min.", "r²SCAN single point, 3 runs (5 atoms, spin-polarised): from 26 s (3,825 k-points) to 78 s (3,600 k-points) on 4 vCPUs (AMD EPYC), summing to 2.3 min.", "Together these used 6.5 vCPU-hours.", "These runs were for 6 cuts of its faces together."]}}